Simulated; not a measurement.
{"formula": "GeTaSe4", "space_group": "C2/m", "property": "one free layer's structure and bands, and the energy to peel it off the crystal", "method": {"name": "r²SCAN+rVV10", "program": "dft", "known_error": "In our tests its exfoliation energies lay within the wide scatter of measurements for three crystals and 35% under the one measurement for a fourth, and of gapless layers only graphene has been compared, whose work function it put 0.3 eV too low."}, "notes": ["The layer's values leave out spin–orbit coupling.", "The shortest contact between the crystal's layers is Se–Se.", "The layer was relaxed with about 14 Å of vacuum between its images, keeping its symmetry, and wasn't tested for distortions or unstable vibrations. Its cell is converged to about 0.3% by its stress, with any steps made between relaxations in fixed cells.", "The space group and the ground state are the bulk crystal's, as are the sizes of the errors in the later notes, though their warnings about the method hold for the layer too."], "values": {"exfoliation_energy_meV_per_Å2": 20.6, "exfoliation_energy_meV_per_atom": 80, "layer_band_gap_eV": 0.0, "layer_states_at_fermi_level_per_eV_per_atom": 0.41, "layer_work_function_eV": 5.47, "layer_magnetic_order": "none", "layer_thickness_between_outermost_nuclei_Å": 3.05, "layer_strain_when_freed_percent": {"least": -0.3, "greatest": -0.1}, "layer_spacing_in_the_crystal_Å": 6.03, "shortest_contact_between_layers_Å": 3.64}, "structure": {"free_layer": {"layer_group_in_its_standard_setting": "p2/m11", "cell": {"a": 3.558, "b": 6.52, "gamma": 90.0}, "columns": ["element", "x", "y", "height_Å"], "atoms": [["Ge", 0.0, 0.0, 0.0], ["Ta", 0.5, 0.5, 0.0], ["Se", 0.0, 0.6678, -1.524], ["Se", 0.5, 0.1776, -1.483], ["Se", 0.5, 0.8224, 1.483], ["Se", 0.0, 0.3322, 1.524]], "relaxed_in": "r²SCAN+rVV10"}, "bulk_crystal": {"cell": {"a": 13.704, "b": 3.56, "c": 6.54, "beta": 118.34}, "sites": [["Ge", "2a", 0, 0, 0], ["Ta", "2d", 0, 0.5, 0.5], ["Se", "4i", 0.1259, 0, 0.4585], ["Se", "4i", 0.3767, 0, 0.0558]], "relaxed_in": "r²SCAN+rVV10", "starting_structure": "a calculated one from the Alexandria database"}}, "ground_state": {"method": "r²SCAN+rVV10", "program": "dft", "energy_above_hull_meV_per_atom": 58, "magnetic_order": "none"}, "run_times": {"this_property": ["r²SCAN+rVV10 single point, 11 runs (6 atoms): from 16 s (144 k-points, spin-polarised, cell with vacuum) to 31 s (1,584 k-points) on 16 vCPUs (AMD EPYC), summing to 4.5 min.", "r²SCAN+rVV10 single point, 2 runs (6 atoms, 144 k-points, cell with vacuum): 21 s each on 4 vCPUs (AMD EPYC).", "r²SCAN+rVV10 relaxation in a fixed cell, 4 runs (6 atoms, 144 k-points, cell with vacuum, 4 steps): 10 to 13 s each on 16 vCPUs (AMD EPYC), summing to 46 s.", "r²SCAN+rVV10 single point with band energies (6 atoms, 144 k-points, bands at 168 k-points, cell with vacuum): 16 s on 16 vCPUs (AMD EPYC).", "Together these used 92 vCPU-minutes."]}}